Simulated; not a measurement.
{"formula": "HfSi2", "space_group": "Cmcm", "property": "dilute substitutional solute", "of": {"solute": "As"}, "method": {"name": "r²SCAN supercell, relaxed in a fixed cell and corrected for its strain", "program": "dft", "known_error": "In pure non-magnetic metals, plain r²SCAN missed 22 measured heats of solution by 0.13 eV on average and up to 0.5, 32 changes of volume by 0.6 Å³ and up to 3.8, with transition metals' the worst, and 18 bindings with a vacancy by 0.07 eV and up to 0.2, and all three heats at saturation were 0.3 to 0.7 eV too high; no compound was checked."}, "notes": ["One atom of As took the place of one of Si or Hf in a supercell of 54 atoms that repeats every 9.8 Å, and the atoms were relaxed in the fixed cell. Each of three unlike sites was calculated.", "An element's sites are numbered in the order in which the structure lists them.", "The values leave out spin–orbit coupling."], "structure": {"cell": {"a": 3.655, "b": 14.587, "c": 3.642}, "sites": [["Hf", "4c", 0, 0.1058, 0.25], ["Si", "4c", 0, 0.4468, 0.25], ["Si", "4c", 0, 0.7498, 0.25]], "relaxed_in": "r²SCAN", "starting_structure": "a measured one from the Crystallography Open Database"}, "values": {"replaces": "Si", "site": ["Si", "4c", 0, 0.7498, 0.25], "heat_of_solution_from_its_element_eV": 0.27, "chemical_potential_of_the_replaced_atom_for_that_heat_from_its_element_eV": 0.0, "heat_of_solution_at_saturation_eV": 0.86, "change_of_volume_Å3_per_solute_atom": 3.7}, "ground_state": {"method": "r²SCAN", "program": "dft", "energy_above_hull_meV_per_atom": 10, "magnetic_order": "none"}, "notes_on_the_results": {"notes": ["Its heat of solution on Si2 is 0.27 eV, counted from black As (space group Cmce, not its usual form). That is for the growth of the host that favours the solute most, with a chemical potential, counted from the element at 0 K, of 0.00 eV for Si, in equilibrium with elemental Si. The heat would be 0.57 eV on Si1 and 2.59 eV on Hf, in the growth that favours each. At saturation the heat on Si2 is 0.86 eV, with chemical potentials, counted from the elements at 0 K, of −0.59 eV for As and 0.00 eV for Si, in equilibrium with solid HfSi from the Materials Project and solid HfAs from the Materials Project. The higher the heat at saturation, the less dissolves.", "With the As on Si2, relaxing moves the nearest atoms: 4 Si by 0.08 Å outwards; 4 Hf by under 0.01 Å. The As stays on the site, and as nearest neighbours has 4 Si at 2.66 Å and 4 Hf at 2.78 Å. By the cell's stress and the host's bulk modulus, each atom of As would swell the crystal by 3.7 Å³, or 23% of a mean atom's volume. This state has no moments, and no run started with one on the solute.", "On Si1 the As would change the volume by +2.8 Å³, and has 2 Si at 2.51 Å and 6 Hf at 2.70 to 2.97 Å. On Hf it would change the volume by +7.4 Å³, ends 0.77 Å off the site, and has 6 Si at 2.34 to 2.77 Å.", "No site between the atoms was calculated. Each cell was relaxed again after the As had been pushed 0.3 Å off its place, so that no symmetry could hold it. That gained no more than 0.02 eV. A lower form may still have been missed. Zero-point motion and the entropy of vibrations are left out."]}, "run_times": {"this_property": ["Choice of a supercell: 4 s on 16 vCPUs (AMD EPYC).", "r²SCAN single point (6 atoms, 1,620 k-points): 50 s on 4 vCPUs (Intel Xeon 6975P-C).", "r²SCAN single point, 5 runs: from 24 s (6 atoms, 1,620 k-points) to 4.7 min (54 atoms, 180 k-points) on 16 vCPUs (AMD EPYC), summing to 14 min.", "r²SCAN relaxation in a fixed cell, 9 runs (54 atoms, 3×3×3 k-mesh): from 63 s (4 steps) to 2.2 min (12 steps) on 16 vCPUs (AMD EPYC), summing to 12 min.", "Together these used 6.9 vCPU-hours.", "Its runs, timed or not, include those on the perfect crystal, but not any shared ones behind its elements' energies and its competing phases."]}}